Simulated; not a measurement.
{"formula": "InTaO4", "space_group": "Cmmm", "property": "infrared spectrum", "method": {"name": "r²SCAN, from the harmonic vibrations at Γ and the Born charges", "program": "dft", "known_error": "In our tests of r²SCAN on 200 measured infrared and Raman lines of 41 crystals, half of the frequencies were within 1.6% and nine in ten within 7%, soft ones worst, but no intensity was compared with a measurement."}, "notes": ["By symmetry, the optical modes are 2Ag + 2B1g + B2g + B3g, seen in Raman spectra alone; and 3B1u + 3B2u + 3B3u, seen in infrared spectra alone.", "Only a few kinds of bond are examined in naming a mode's motion, so it may also stretch others.", "The lines are at their harmonic, transverse frequencies, and a negative one is imaginary. Stability away from Γ wasn't calculated. Intensities are areas, averaged over directions and for a mole of the formula as it's written. A relative one has the largest as 100, and is null where symmetry forbids the line. Brackets give the direction of the field that is absorbed. Only the main shares of the kinetic energy are given.", "The values leave out spin–orbit coupling.", "The remaining notes are on the crystal's structure and ground state.", "In a wide-gap oxide of Ti, V, Nb, Ta, Mo or W, the gap in r²SCAN is typically 0 to 15% below the measured edge of absorption, by our tests."], "caution": "Some of these results are doubtful; see the notes after them.", "structure": {"cell": {"a": 6.754, "b": 6.981, "c": 3.144}, "sites": [["In", "2a", 0, 0, 0], ["Ta", "2c", 0.5, 0, 0.5], ["O", "4h", 0.2104, 0, 0.5], ["O", "4i", 0, 0.3185, 0]], "relaxed_in": "r²SCAN", "starting_structure": "a calculated one from the Alexandria database"}, "values": {"infrared_active_lines": 9, "strongest_line_cm-1": 260, "its_intensity_km_per_mol": 2197, "total_intensity_km_per_mol": 7365, "highest_polar_longitudinal_frequency_cm-1": 813, "lines": [{"frequency_cm-1": -3, "symmetry": "B1u (∥ c)", "relative_intensity": 31, "raman_active": false, "kinetic_energy": "Ta 49%, In 34%, O 17%"}, {"frequency_cm-1": 120, "symmetry": "B1g", "relative_intensity": null, "raman_active": true, "kinetic_energy": "O 100%"}, {"frequency_cm-1": 180, "symmetry": "B2u (∥ b)", "relative_intensity": 19, "raman_active": false, "kinetic_energy": "In 62%, O 27%"}, {"frequency_cm-1": 230, "symmetry": "B3u (∥ a)", "relative_intensity": 20, "raman_active": false, "kinetic_energy": "In 57%, O 34%"}, {"frequency_cm-1": 232, "symmetry": "B2u (∥ b)", "relative_intensity": 10, "raman_active": false, "kinetic_energy": "O 65%, Ta 29%"}, {"frequency_cm-1": 260, "symmetry": "B1u (∥ c)", "relative_intensity": 100, "raman_active": false, "kinetic_energy": "O 75%, In 25%", "motion": "stretches Ta–O"}, {"frequency_cm-1": 310, "symmetry": "B3u (∥ a)", "relative_intensity": 34, "raman_active": false, "kinetic_energy": "O 51%, Ta 39%"}, {"frequency_cm-1": 399, "symmetry": "B1g", "relative_intensity": null, "raman_active": true, "kinetic_energy": "O 100%"}, {"frequency_cm-1": 421, "symmetry": "B2g", "relative_intensity": null, "raman_active": true, "kinetic_energy": "O 100%"}, {"frequency_cm-1": 482, "symmetry": "B1u (∥ c)", "relative_intensity": 2, "raman_active": false, "kinetic_energy": "O 90%"}, {"frequency_cm-1": 489, "symmetry": "B3g", "relative_intensity": null, "raman_active": true, "kinetic_energy": "O 100%", "motion": "stretches Ta–O"}, {"frequency_cm-1": 489, "symmetry": "B2u (∥ b)", "relative_intensity": 37, "raman_active": false, "kinetic_energy": "O 91%", "motion": "stretches Ta–O"}, {"frequency_cm-1": 547, "symmetry": "B3u (∥ a)", "relative_intensity": 83, "raman_active": false, "kinetic_energy": "O 97%", "motion": "stretches Ta–O"}, {"frequency_cm-1": 632, "symmetry": "Ag", "relative_intensity": null, "raman_active": true, "kinetic_energy": "O 100%", "motion": "stretches Ta–O"}, {"frequency_cm-1": 812, "symmetry": "Ag", "relative_intensity": null, "raman_active": true, "kinetic_energy": "O 100%", "motion": "stretches Ta–O"}]}, "ground_state": {"method": "r²SCAN", "program": "dft", "energy_above_hull_meV_per_atom": 52, "magnetic_order": "none"}, "notes_on_the_results": {"notes": ["The second strongest line, at 547 cm⁻¹, is 83% as strong as the strongest, so a small error could make them change places.", "The Born charges, as means over directions and each element's atoms, are 3.85 for In, 6.70 for Ta and −2.64 for O. A line's dipole needn't follow from the mean Born charges, since their principal values run from 4.27 to 8.58 for Ta and from −4.42 to −1.24 for O.", "The lowest vibration at Γ, at 3i cm⁻¹, is too near zero to tell whether the crystal would distort.", "The remaining notes are on the crystal's structure and ground state.", "The crystal lies 52 meV per atom above another structure of this formula, a measured one (COD 4329321) in space group P2/c."]}, "run_times": {"this_property": ["r²SCAN DFPT Γ-point phonons, permittivity and Born charges with their ground state (6 atoms, 128 k-points, further k-points of its own for the field's response): 55 s on 4 vCPUs (Intel Xeon).", "r²SCAN DFPT Γ-point phonons with their ground state (6 atoms, 512 k-points): 21 s on 16 vCPUs (Intel Xeon).", "Together these used 9.3 vCPU-minutes."]}}